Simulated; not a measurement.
{"formula": "MgHf2O5", "space_group": "Cmcm", "property": "surface energy and band edges", "of": {"face": "(1 0 0)", "termination": "MgHf2O5, with MgHf2O5 at 1.98 Å beneath it as cut"}, "method": {"name": "r²SCAN on a slab, with HSE06 for the band edges that are marked so", "program": "dft", "known_error": "In our tests on ten faces, ionisation energies were on average 0.4 eV off in HSE06 and 0.8 in r²SCAN, and up to 1.1 and 1.7 too low (MgO), and seven faces' affinities 0.3 and 0.4 eV off on average, and up to 0.9 and 1.2; the surface energy is untested."}, "notes": ["The band edges are the crystal's own, and leave out the face's states in the gap.", "The cut breaks 7.5 Hf–O (2.06 Å) and 3.7 Mg–O (2.17 Å) bonds per nm², for the two new faces together.", "The slab is bare and stoichiometric. A learned potential (PET-OMat) chose its cut and starting positions, from which r²SCAN relaxed it, with its middle held. A reconstruction may have been missed.", "The values leave out spin–orbit coupling.", "The remaining notes are on the crystal's structure and ground state.", "The gap in r²SCAN is typically 20 to 30% too narrow, by our tests."], "values": {"surface_energy_J_per_m2": 1.14, "ionisation_energy_eV": 6.52, "electron_affinity_eV": 1.1, "ionisation_energy_hse06_eV": 7.23, "electron_affinity_hse06_eV": 0.78, "gap_at_face_eV": 4.42, "filled_surface_states_above_valence_top_eV": 0.51, "empty_surface_states_below_conduction_bottom_eV": 0.49, "tensile_surface_stress_averaged_over_directions_N_per_m": 1.4, "outer_atoms_move_out_from_slab_middle_A": {"O": {"least": -0.03, "greatest": 0.12}, "Hf": -0.07, "Mg": -0.17}}, "structure": {"cell": {"a": 3.953, "b": 10.297, "c": 10.407}, "sites": [["Mg", "4c", 0, 0.1854, 0.25], ["Hf", "8f", 0, 0.1369, 0.5684], ["O", "4c", 0, 0.7717, 0.25], ["O", "8f", 0, 0.0491, 0.1136], ["O", "8f", 0, 0.3063, 0.0672]], "relaxed_in": "r²SCAN", "starting_structure": "a guess, made by putting other elements into another crystal's structure, and relaxing or resizing it with learned potentials", "slab": {"atoms": 144, "thickness_A": 17.8, "surface_cell": {"a": 10.3, "b": 10.41, "gamma": 90.0}}}, "ground_state": {"method": "r²SCAN", "program": "dft", "energy_above_hull_meV_per_atom": 42, "magnetic_order": "none"}, "run_times": {"this_property": ["The learned potential PET-OMat, first guess at the structure, which DFT may not use (16 atoms): 8 s on 4 vCPUs (Intel Xeon).", "The learned potential PET-OMat, screening and relaxations of candidate slabs, 3 runs (at most 128 atoms): from 58 s (1 face) to 9.5 min (15 faces) on 16 vCPUs (AMD EPYC), summing to 12 min.", "r²SCAN relaxation in a fixed cell, 7 runs (cell with vacuum): from 22 s (32 atoms, 10 k-points, 5 steps) to 84 s (144 atoms, 4 k-points, 8 steps) on 16 vCPUs (AMD EPYC), summing to 5.2 min.", "r²SCAN relaxation in a fixed cell (16 atoms, 15 k-points, cell with vacuum, 6 steps): 33 s on 4 vCPUs (AMD EPYC).", "r²SCAN single point, 8 runs (cell with vacuum): from 17 s (32 atoms, 36 k-points) to 56 s (144 atoms, 4 k-points) on 16 vCPUs (AMD EPYC), summing to 4.2 min.", "r²SCAN single point, 9 runs: from 10 s (16 atoms, 16 k-points, cell with vacuum) to 56 s (32 atoms, 12 k-points, cell with vacuum) on 4 vCPUs (AMD EPYC), summing to 4.0 min.", "r²SCAN single point with band energies, 4 runs (cell with vacuum): from 43 s (32 atoms, 36 k-points, bands at 43 k-points) to 2.2 min (144 atoms, 4 k-points, bands at 12 k-points) on 16 vCPUs (AMD EPYC), summing to 5.4 min.", "r²SCAN single point with band energies, 2 runs (16 atoms, bands at 1 k-point): 8 s (24 k-points) and 10 s (48 k-points) on 4 vCPUs (AMD EPYC).", "HSE06 single point with band energies (16 atoms, 24 k-points, bands at 2 k-points): 13 s on 16 vCPUs (AMD EPYC).", "HSE06 single point, 4 runs (cell with vacuum): from 35 s (16 atoms, 16 k-points) to 4.6 min (96 atoms, 4 k-points) on 16 vCPUs (AMD EPYC), summing to 8.0 min.", "Together these used 9.7 vCPU-hours.", "These runs were for 4 cuts of its faces together."]}}